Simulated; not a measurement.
{"formula": "NiRh2Pt", "space_group": "P4/mmm", "property": "optical response and colour of a metal", "method": {"name": "r²SCAN", "program": "dft", "known_error": "In our tests on 21 metals, its reflectance near 633 nm missed the measured one by 4 percentage points in the median, but by 19 to 28 in copper, TiN and AuAl₂, and in an earlier test by 38 in VN."}, "notes": ["The spectrum is that of independent particles, without local fields or spin–orbit coupling. The free electrons' damping isn't calculated, but taken as 0.1 eV. The transitions between bands are smeared by 0.1 eV, and their lifetimes, which would smooth peaks and dips, are left out.", "A reflectance is a flat surface's at normal incidence, and the colour is that of its mirror reflection in daylight. They and ε are means over polarisations. The film is free-standing and has that mean ε, and the sunlight is AM1.5G. The sphere is far smaller than the wavelength, and a value for a range is a mean over photon energy.", "These are the figures of the magnetic order that is given, and can change much with that order. The plasma energy and colour can be far off if the moments are false.", "The lowest plasmon is taken as the first energy at which ε₁ rises through zero with an ε₂ under 2, or under 5 if that zero is sharp. The strongest peak of energy loss can lie far higher. Over 8 eV ε₁ often grazes zero, so the plasmon can be many eV wide, and another zero could have counted. Its energy hasn't been tested against measurement.", "The remaining notes are on the crystal's structure and ground state.", "r²SCAN can give a metal moments that are too large, or that the real one lacks, and can choose the wrong order."], "values": {"unscreened_plasma_energy_of_free_electrons_eV": 7.3, "least_unscreened_plasma_energy_over_polarisations_eV": 7.18, "polarisation_of_plasmon_and_onset": "none, as they are those of the mean ε", "lowest_plasmon_eV": 22.64, "interband_onset_eV": null, "reflectance_percent": {"450 nm": 73, "550 nm": 76, "633 nm": 78, "650 nm": 78}, "permittivity_at_633_nm": {"ε1": -27, "ε2": 28}, "interband_ε2": {"0.5 eV": 117, "0.75 eV": 84, "1 eV": 61, "1.25 eV": 48, "1.5 eV": 43, "2 eV": 27, "3 eV": 13, "5 eV": 4.6}, "plasmonic_quality_−ε1/ε2_at_633_nm": 0.94, "colour_CIELAB": {"L*": 90, "a*": 1, "b*": 2, "C*": 2}, "sunlight_absorbed_by_an_opaque_piece_percent": 21, "daylight_through_a_10_nm_film_percent": 14, "width_of_hyperbolic_range_eV": 0.0, "absorption_of_a_small_sphere_in_water_um2_per_um3": {"400 to 700 nm": 8.6, "700 to 1350 nm": 2.0}, "mean_interband_ε2_from_800_to_2500_nm": 66}, "structure": {"cell": {"a": 3.765, "c": 3.811}, "sites": [["Ni", "1a", 0, 0, 0], ["Rh", "2e", 0, 0.5, 0.5], ["Pt", "1c", 0.5, 0.5, 0]], "relaxed_in": "r²SCAN", "starting_structure": "a calculated one from the Alexandria database"}, "ground_state": {"method": "r²SCAN", "program": "dft", "energy_above_hull_meV_per_atom": 32, "magnetic_order": "ferromagnetic"}, "notes_on_the_results": {"notes": ["The free electrons' plasma energy is 7.30 eV (7.2 across c and 7.5 along c). The mean ε₁ first rises through zero at 8.32 eV, but with an ε₂ of 2.2 that is too damped to count as a plasmon. With such a loss a zero counts only if its width is under a fifth of its energy, and this one's width is 3.54 eV. The lowest zero that is sharp, or has little loss, is the plasmon at 22.64 eV.", "The mean ε₂ of the transitions between bands is already over 1 at 0.3 eV, the lowest energy that is looked at, so no onset is given. A clear window, in which it stays under 1 just above the plasmon, is looked for only where the plasmon lies under 5 eV.", "At 633 nm, depending on the polarisation, it reflects 79% across c and 76% along c, a contrast of 2 points by the unrounded values.", "The absorption of a small sphere of it in water has no strong, clear peak between 0.5 and 5 eV, but rises to 112 μm² per μm³ by 5 eV. The sphere's plasmon needs ε₁ near −3.5 and a small ε₂."]}, "run_times": {"this_property": ["r²SCAN single point with independent-particle optics (4 atoms, 3,920 k-points, 1,960-point k-mesh for the optics, 75 bands, k·p interpolation between the k-points, spin-polarised): 1.8 min on 4 vCPUs (AMD EPYC)."]}}